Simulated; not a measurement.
{"formula": "Ca2AlCrO5", "space_group": "Ima2", "property": "effective masses", "method": {"name": "r²SCAN+U without spin–orbit coupling or phonons, as the bare bands' conductivity masses, averaged over each edge's carriers at 300 K", "program": "The DFT code and BoltzTraP2 26.3.1"}, "notes": ["A carrier's mass is the harmonic mean over directions.", "The distance to the next band is the least at one k-point, among the states within 0.1 eV of the edge.", "The moments are held in their order, which a real crystal may have lost at 300 K. Another order, even of nearly the same energy, can halve or double a heavy mass.", "Values are capped at 50 mₑ. A heavier mass is only rough, and the interpolation's noise can make it far too light.", "These masses can depend strongly on the U, and with the same U two codes differed by a quarter in one of our tests. Real carriers in such a crystal may hop as small polarons, which are left out.", "Coordinates of k are in the reciprocal axes of the conventional cell.", "The remaining notes are on the crystal's structure and ground state.", "In our tests on oxides, the gap in r²SCAN with a U missed measured ones by 0.5 eV on average, and was about as often too wide as too narrow.", "r²SCAN+U can choose the wrong magnetic order, or give one to a crystal that really has none."], "caution": "Some of these results are doubtful; see the notes after them.", "values": {"electron_mass_mₑ": 0.9, "electron_masses_by_direction_mₑ": {"along a": 0.51, "along c": 1.4, "along b": 1.5}, "electron_density_of_states_mass_mₑ": 0.96, "effective_density_of_conduction_states_at_300_K_per_cm3": 2.4e+19, "conduction_bottom_at": "Γ", "distance_to_the_next_conduction_band_of_its_spin_eV": 0.23, "hole_mass_mₑ": 3.1, "hole_masses_by_direction_mₑ": {"along b": 2.1, "along c": 2.1, "along a": "over 50"}, "hole_density_of_states_mass_mₑ": 5.5, "effective_density_of_valence_states_at_300_K_per_cm3": 3.2e+20, "valence_top_at": "zone-boundary point k = (0, 0.5, 0.5)", "distance_to_the_next_valence_band_of_its_spin_eV": 0.43}, "structure": {"cell": {"a": 14.132, "b": 5.616, "c": 5.336}, "sites": [["Ca", "8c", 0.1078, 0.031, 0], ["Al", "4b", 0.25, 0.578, 0.0391], ["Cr", "4a", 0, 0, 0.4906], ["O", "4b", 0.25, 0.6477, 0.3687], ["O", "8c", 0.0151, 0.7471, 0.243], ["O", "8c", 0.144, 0.0686, 0.474]], "relaxed_in": "r²SCAN+U (U = 1 eV on Cr)", "starting_structure": "a calculated one from the Materials Project"}, "ground_state": {"method": "r²SCAN+U", "program": "dft", "energy_above_hull_meV_per_atom": 2, "magnetic_order": "antiferromagnetic"}, "notes_on_the_results": {"notes": ["Holes, whose edge lies at the zone-boundary point k = (0, 0.5, 0.5): 2.07 mₑ along b, 2.12 along c and 55000 along a, with a harmonic mean of 3.15. Their density-of-states mass, with all bands and valleys, is 5.45 mₑ. At the edge's own wavevector, the next band of its spin lies 0.56 eV lower. Among the states within 0.1 eV of the edge, that vertical distance falls to about 0.43 eV."], "on_the_method": {"known_error": "We have no test on magnets or on bands as narrow as its holes', whose masses depend strongly on the functional and the U, and whose real carriers often hop as small polarons."}}, "run_times": {"this_property": ["r²SCAN+U single point with band energies, 6 runs (18 atoms, 200 k-points, spin-polarised): from 27 s (bands at 1 k-point) to 83 s (bands at 290 k-points) on 16 vCPUs (AMD EPYC), summing to 5.5 min.", "BoltzTraP2, band interpolation and Boltzmann transport (18 atoms, 6 bands, 521 irreducible k-points): 4 s on 4 vCPUs (AMD EPYC).", "Together these used 89 vCPU-minutes."]}}